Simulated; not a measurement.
{"formula": "AgAlSeS", "space_group": "Cc", "property": "band gap under pressure", "method": {"name": "r²SCAN, from cells of slightly less and more volume with the shape and atoms relaxed, at 0 K", "program": "dft", "known_error": "In our tests of r²SCAN on nine mostly stiff crystals without moments, the gap's dE/d ln V was on average 1.0 eV from the measured one and its dE/dP 7 meV per GPa, though a soft crystal's error per GPa can be many times that."}, "notes": ["The remaining notes are on the crystal's structure and ground state.", "r²SCAN puts Cu's and Ag's filled d levels too high, so such a compound's gap is typically 0.6 to 1.1 eV too narrow, and can close."], "values": {"gap_slope_with_pressure_meV_per_GPa": 52.0, "gap_slope_with_log_volume_eV": -3.26, "least_direct_gap_slope_with_log_volume_eV": -3.26, "hydrostatic_bulk_modulus_GPa": 62.7}, "structure": {"cell": {"a": 8.291, "b": 8.303, "c": 6.678, "beta": 127.37}, "sites": [["Ag", "4a", 0, 0.1411, 0], ["Al", "4a", 0.0155, 0.3801, 0.5005], ["Se", "4a", 0.1541, 0.1401, 0.7466], ["S", "4a", 0.1167, 0.4012, 0.2538]], "relaxed_in": "r²SCAN", "starting_structure": "a calculated one, made by putting other elements into a structure from the Materials Project or the Crystallography Open Database and relaxing it with the learned potential PET-OMat"}, "ground_state": {"method": "r²SCAN", "program": "dft", "energy_above_hull_meV_per_atom": 4, "band_gap_eV": 2.12, "magnetic_order": "none"}, "notes_on_the_results": {"notes": ["With 2% less and more volume (steps of 0.02 in ln V), and the shape and atoms relaxed, the pressure changes by +1.30 and −1.21 GPa, which is a bulk modulus of 62.7 GPa. Each 1% of volume changes a by 0.31%, b by 0.27% and c by 0.33%, and the angles too.", "The r²SCAN gap changes by +68 meV when squeezed and by −63 meV when stretched, so dE/d ln V is −3.26 eV and dE/dP is 52.0 meV per GPa.", "The gap stays direct, so the least direct gap has nearly the same slope."]}, "run_times": {"this_property": ["r²SCAN relaxation in a fixed cell, 9 runs (8 atoms, 245 k-points): from 12 s (2 steps) to 76 s (6 steps) on 16 vCPUs (AMD EPYC), summing to 5.1 min.", "r²SCAN single point with band energies, 3 runs (8 atoms, 60 k-points, bands at 73 k-points): 12 to 32 s each on 4 vCPUs (AMD EPYC), summing to 73 s.", "Together these used 86 vCPU-minutes."]}}